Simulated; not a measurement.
{"formula": "CsPu2Br6", "space_group": "C2/m", "property": "magnetic ground state among collinear orders", "method": {"name": "r²SCAN+rVV10", "program": "dft", "known_error": "On compounds of Ce, Yb and the actinides in our tests, it told rightly whether a magnet has a net moment or is an antiferromagnet in 29 of 41, and gave moments to 30 of 43 that have no magnetic order."}, "notes": ["The moments are spins alone, and a site's is that within a sphere whose radius is about 0.4 of its atom's shortest bond.", "The values with spin–orbit coupling rest on a further run, with no atom moved and the spins started along c. All the others leave it out. A small change in an actinide's spin doesn't show that the coupling matters little.", "A partly filled 5f shell has several states in r²SCAN, and a calculation can end in one that is up to 0.1 eV per atom above the lowest, with another gap and another ranking of the magnetic orders. An order of the 5f electrons can distort a crystal far more here than it really does: in our tests it strained a cubic one by 3.5%. In our tests, r²SCAN put plutonium's dihalides, Pu₂Cl₅ and Pu₂Br₅ 50 to 150 meV per atom below mixtures of the metal and the trihalide. That is doubtful, since a study of the phase diagram of Pu and PuCl₃ found no lower chloride (Los Alamos report LADC-5728).", "The moments on plutonium are the spins alone, without the orbital moment, which opposes the spin and is usually as large or larger. The real moments on plutonium, and their order, may be quite different, or they may vanish. With five 5f electrons plutonium's real moment is about 1 μB at most, and with six it is zero, so a larger spin here doesn't mean a larger real moment.", "r²SCAN puts the filled 5f levels of plutonium too high and the empty ones too low, so the real gap may be much wider than r²SCAN's, as it was by 1.5 to 2 eV in our tests of three dioxides.", "With spin–orbit coupling a gap in r²SCAN+rVV10 is usually too narrow, so it needn't be nearer the real one than the gap without."], "caution": "Some of these results are doubtful; see the notes after them.", "structure": {"cell": {"a": 7.877, "b": 12.914, "c": 7.338, "beta": 91.36}, "sites": [["Cs", "2a", 0, 0, 0], ["Pu", "4h", 0, 0.3319, 0.5], ["Br", "4i", 0.384, 0, 0.2609], ["Br", "8j", 0.207, 0.1928, 0.736]], "relaxed_in": "r²SCAN+rVV10", "starting_structure": "a guess, made by putting other elements into another crystal's structure, and relaxing or resizing it with learned potentials"}, "values": {"magnetic_order": "ferromagnetic", "kind_of_order_is_decided_in_this_method": false, "net_moment_μB_per_formula_unit": 11.0, "magnetisation_T": 0.34, "site_moments_μB": {"Pu": 5.18}, "with_spin_orbit": {"sizes_of_spin_moments_μB": {"Pu": 5.02}, "net_spin_moment_μB_per_formula_unit": 10.72}, "without_it_on_the_same_k_points": {"sizes_of_spin_moments_μB": {"Pu": 5.18}, "net_spin_moment_μB_per_formula_unit": 11.0}, "list_of_orders_from_another_structure_or_filling": [{"order": "spins opposed in 2/3 of the Pu–Pu pairs at 4.40 Å and all at 7.41 Å", "energy_meV_per_magnetic_atom": -50}, {"order": "spins opposed in 2/3 of the Pu–Pu pairs at 4.40 Å and none at 7.41 Å", "energy_meV_per_magnetic_atom": -21}, {"order": "spins opposed in 1/3 of the Pu–Pu pairs at 4.40 Å and none at 7.41 Å", "energy_meV_per_magnetic_atom": -9.2}, {"order": "spins opposed in 1/3 of the Pu–Pu pairs at 4.40 Å and all at 7.41 Å", "energy_meV_per_magnetic_atom": -9.2}, {"order": "parallel spins", "energy_meV_per_magnetic_atom": 0}, {"order": "spins opposed in all of the Pu–Pu pairs at 4.40 Å and none at 7.41 Å", "energy_meV_per_magnetic_atom": 85}]}, "ground_state": {"method": "r²SCAN+rVV10", "program": "dft", "energy_above_hull_meV_per_atom": 30}, "notes_on_the_results": {"notes": ["By their coarse meshes of k-points, the list's energies can be several meV off.", "The crystal's relaxation began in space group P-31m with 9 atoms in the primitive cell, and didn't keep that symmetry.", "The magnetic order is undecided, since an order that lay near or below parallel spins in rougher runs has no final run on this structure. The values are for the lowest that has one.", "This is the lowest state found from 17 collinear starts. The list's distances and energies, per Pu, are from rougher runs with fewer k-points, on the structure to which parallel spins first relaxed. With the two compared states relaxed and with the full k-points, the best other state lies 4.9 meV per Pu higher. The list leaves out further states, from +59 up.", "Parallel spins gain 64 meV per Pu on leaving the crystal's symmetry, under which the electrons share a degenerate level's orbitals equally. That comes from filling some of those orbitals rather than others, together with the distortion, and mostly from the filling if the atoms hardly move.", "Spin–orbit coupling, which the search of orders leaves out, splits an f shell's levels by itself, so the real crystal may gain nothing by distorting.", "Another order, which lay 21 meV per Pu below parallel spins in the rougher runs, has no final run on this state's structure. So their lead may be smaller.", "The list is from before parallel spins gained 64 meV per Pu, so its differences hold much of that gain, and aren't couplings of the spins."]}}